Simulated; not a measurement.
{"property": "core-level binding energies and their shifts (XPS)", "surface": "bare β-Si₃N₄(0001)", "species": "CH4 (methane), after a reaction on the surface. It is split into CH3 (bonded to the surface's Si) and H (bonded to the surface's N). Within the adsorbate 1 C–H bond opened.", "structure_from": "r²SCAN+rVV10 in our DFT code relaxed it, after a search with a learned potential. That search was for the whole adsorbate and met this product on the way, so other products may lie lower, and the barrier to it wasn't calculated. In that functional it lies at -1.89 eV from the clean slab and the free adsorbate.", "series": ["Core levels of the products of the adsorption of the hydrides of C, N, O and F on bare β-Si₃N₄(0001), changing the element", "Core levels of the products of the adsorption of the fluoromethanes on bare β-Si₃N₄(0001), changing the number of F", "Core levels of the products of the adsorption of compounds of C on bare β-Si₃N₄(0001), changing the ligands", "Core levels of the products of the adsorption of the compounds MH4 on bare β-Si₃N₄(0001), changing the central atom M", "Core levels of the products of the adsorption of CH4 on β-Si₃N₄(0001), changing how the surface is ended"], "slab": "The slab was cut from the bulk crystal, with five atomic planes. Its lowest layers are held at the bulk's places, and their cut bonds are capped with H. Its top was annealed with the learned potential PET-MAD-S 1.6, and r²SCAN+rVV10 then chose among several forms. Here its cell has 45 Si, 60 N, 22 H and C in all, on 1.50 nm², which makes 0.67 of the added species per nm². This is the cleaved face, whose threefold Si and twofold N atoms have states in the gap. The crystal's own narrow channels run straight through the slab, to its held back. The clean face is metastable, as a rearranged form of a slab of 123 atoms lies about 1.5 eV lower in r²SCAN+rVV10.", "definition": "A binding energy is the energy that takes one electron out of that atom's core shell, with the other electrons relaxed and the nuclei held, as in the main line of an X-ray photoelectron spectrum (XPS). It counts from the clean face's vacuum level, with the substrate's own lines held where they are on the clean face, as spectra are aligned in practice. A measured spectrum counts from the sample's Fermi level, and so lies several eV lower, so it's the distances between the lines here, the substrate's included, that compare with one. A shift is this line less the other, so that a positive one is a higher binding energy. Its initial-state part is the change in the depth of the shell's Kohn–Sham level without a hole, and its final-state part is the rest, which is negative where the hole is better screened. Satellites, multiplets and vibrations are left out.", "method": "Plane-wave PAW DFT in VASP 6.6.1, in r²SCAN, HSE06 and PBEsol, all on that one structure, with a cutoff of 450 eV, real-space projectors, Gaussian smearing of 0.05 eV, the Γ point, and the Coulomb kernel cut off across the vacuum. The PAW files are Si_GW, N_GW, H and C. Each energy is the difference of two self-consistent total energies, with and without the hole (ΔSCF). The hole is spherical and has no spin, and the rest of the core is frozen. The runs have no spin. The electron leaves the slab. Our own classical correction turns the thin slab, with a hole in every cell, into a thick solid with one hole. It treats the hole as a charge in a layered dielectric (after Komsa and Pasquarello, Phys. Rev. Lett. 110, 095505, 2013), whose permittivity is the slab's own answer to a field in r²SCAN. With a hole the bands' fillings are held, with few or no empty bands, so VASP's warnings of too few bands and of their order are expected. The energy is minimised until a step gains under 3 meV, or for at most 16 steps (twice, if those still gain over 30), in PBEsol from the ground state's orbitals, and then in each other functional from the last one's. That aims at the state which grows out of the ground state, though where the hole pulls an empty level down, electrons can drift into it. Charges are Bader's, from critic2, and count the hole's own. They're only a rough guide to a shift, since a hole makes its atom's basin swell, and the border between two atoms of one element moves easily. So a species' gain of Bader electrons overstates what the hole draws from the slab, most of all where its atom is bonded to the surface. A bond here is a distance within about 0.4 Å of the sum of two covalent radii.", "scale": "The calculation gives only differences, so each functional is made to match one measured line of each element, which no shift depends on: C 1s at 290.84 eV in CH4 gas (as given by Wang and Chong, 2025); Si 2p3/2 at 107.1 eV in SiH4 gas (our estimate from the 107.3 eV that Ozaki et al., 2016 give for Si 2p, which we take for the doublet's centre); N 1s at 405.52 eV in NH3 gas (as given by Jana and Herbert, 2023).", "known_errors": "Our lab check was on OH, water and small molecules on oxides, half of them on TiO₂. r²SCAN missed 14 measured shifts between two lines of one element in one sample by 0.30 eV on average, or 11% of their mean size (HSE06 by 0.31 eV and PBEsol by 0.29 eV), and by 1.1 at most, and had the right sign in 14 of the 14 of 0.2 eV or more. It missed 4 distances between lines of unlike elements by 0.34 eV on average, or 0.16% (HSE06 by 0.26 eV and PBEsol by 0.53 eV), and by 0.5 at most. That met our own marks. It had no case like this one, with such a species on this sort of substrate, so these values' errors may be larger. On the molecules by which we chose the PAW files, r²SCAN's shifts differed on average from those of all-electron PySCF, whose whole core relaxes, by 0.05 eV for C (1%; 10 molecules; 0.03 eV in the final-state part alone), 0.18 eV for Si (7%; 6 molecules; 0.11 eV in the final-state part alone) and 0.04 eV for N (1%; 8 molecules; 0.02 eV in the final-state part alone). In tests on a few insulators and semiconductors, a line moved by 0.03 eV on average and 0.16 at most with the holes twice as far apart, at the same coverage (21 holes, in PBEsol); by 0.03 eV on average and 0.10 at most with a thicker slab (9 holes, in PBEsol); by 0.01 eV on average and 0.08 at most with a finer k-mesh (15 holes, in PBEsol); by 0.03 eV on average and 0.13 at most with a cutoff of 600 eV and exact projectors (9 holes, in r²SCAN). Between our thin slabs of one compound, the distance of the substrate's own lines from each other varies by up to about 0.4 eV (0.7 in SrTiO₃). No shift of a surface species from a free molecule was checked against measurements, and such a one also has the error of the face's vacuum level. The lines are for this coverage, and include the field of the species in the other cells. In three PBEsol tests outside metals, a quarter of the coverage moved a line by 0.14 to 0.37 eV, or 14 to 27% of the species' change to the vacuum level. A line also depends on its structure: bonds 0.02 Å shorter moved one molecule's Hf 4f by 0.22 eV.", "substrate": {"about": "Its own lines are of a hole on one atom near the clean slab's middle, which is only 3 Å under its outermost atoms, moved by their initial-state shifts to the mean of that element's atoms there.", "binding_energy_eV": {"Si 2p3/2": {"r²SCAN": 106.81, "HSE06": 106.81, "PBEsol": 106.73}, "N 1s": {"r²SCAN": 402.64, "HSE06": 402.66, "PBEsol": 402.81}}, "standard_deviation_of_those_atoms'_levels_in_r²SCAN_eV": {"Si": 0.15, "N": 0.25}, "electronic_permittivity_in_the_slab's_middle_in_r²SCAN": 4.3, "change_of_the_vacuum_level_from_the_clean_face's_in_r²SCAN_eV": -0.23}, "lines": [{"line": "C 1s", "atom": "C1", "which_is": "C in CH3, bonded to 3 H, and to Si of the surface", "atoms_like_it_with_itself": 1, "bond_lengths_ang": {"H": [1.09, 1.09, 1.09], "surface Si": [1.86]}, "height_over_the_clean_face's_outermost_heavy_atom_ang": 1.4, "binding_energy_eV": {"r²SCAN": 289.08, "HSE06": 289.08, "PBEsol": 289.17}, "shifts": [{"from": "free CH4's C bonded to 4 H", "eV": {"r²SCAN": -1.76, "HSE06": -1.76, "PBEsol": -1.67}, "initial-state_part_in_r²SCAN_eV": 0.27, "final-state_part_in_r²SCAN_eV": -2.03}], "in_r²SCAN": {"bader_charge_without_and_with_the_hole_e": [-0.71, -1.42], "species'_gain_of_bader_electrons_with_the_hole": 0.24, "correction_for_the_hole's_images_already_included_eV": 2.09}}, {"line": "Si 2p3/2", "atom": "Si2", "which_is": "surface Si bonded to 3 N, and to C of the species", "atoms_like_it_with_itself": 1, "bond_lengths_ang": {"N": [1.64, 1.81, 1.85], "species C": [1.86]}, "height_over_the_clean_face's_outermost_heavy_atom_ang": -0.1, "binding_energy_eV": {"r²SCAN": 105.92, "HSE06": 105.93, "PBEsol": 105.91}, "shifts": [{"from": "the substrate's own line", "eV": {"r²SCAN": -0.89, "HSE06": -0.89, "PBEsol": -0.81}, "initial-state_part_in_r²SCAN_eV": -0.99, "final-state_part_in_r²SCAN_eV": 0.1}], "in_r²SCAN": {"bader_charge_without_and_with_the_hole_e": [2.98, 2.66], "correction_for_the_hole's_images_already_included_eV": 1.88}}, {"line": "N 1s", "atom": "N3", "which_is": "surface N bonded to H and 2 Si", "atoms_like_it_with_itself": 1, "bond_lengths_ang": {"H": [1.01], "Si": [1.65, 1.78]}, "height_over_the_clean_face's_outermost_heavy_atom_ang": -0.3, "binding_energy_eV": {"r²SCAN": 404.31, "HSE06": 404.35, "PBEsol": 404.35}, "shifts": [{"from": "the substrate's own line", "eV": {"r²SCAN": 1.67, "HSE06": 1.69, "PBEsol": 1.54}, "initial-state_part_in_r²SCAN_eV": 1.36, "final-state_part_in_r²SCAN_eV": 0.31}], "in_r²SCAN": {"bader_charge_without_and_with_the_hole_e": [-1.95, -1.56], "correction_for_the_hole's_images_already_included_eV": 1.82}}], "agreement_of_the_functionals": {"shifts_whose_sign_they_agree_on": 3, "shifts_whose_sign_they_disagree_on": 0, "their_mean_span": "0.11 eV, or 8% of the shifts' mean size"}, "clean_face's_top_atoms'_binding_energies_in_r²SCAN_eV": ["N bonded to 3 Si, 0.0 Å deep: 404.16", "Si bonded to 3 N, 0.5 Å deep: 107.24", "N bonded to 2 Si, 0.2 Å deep: 401.74", "Si bonded to 4 N, 1.6 Å deep: 106.64", "N bonded to 3 Si, 1.7 Å deep: 402.12", "N bonded to 3 Si, 1.7 Å deep: 402.98"], "structure": {"about": "In Å, with z along the outward normal. The atoms with lines are numbered, and the rest of the species and the slab's nearest atoms follow.", "cell_ang": [[13.158, 0.0, 0.0], [-6.579, 11.395, 0.0], [0.0, 0.0, 20.0]], "atoms": ["C1 0.00 0.00 0.00", "Si2 -0.61 0.82 -1.55", "N3 0.21 -2.42 -1.72", "H -0.61 -0.87 0.26", "H 1.06 -0.26 -0.02", "H -0.13 0.74 0.79", "H 0.85 -2.31 -0.94", "N -2.23 1.02 -1.66", "Si -0.62 -3.83 -1.92", "Si 0.71 -1.46 -3.13", "N 0.01 0.09 -3.09", "N 0.22 2.47 -1.46", "N 2.73 1.10 -1.65", "N -1.73 -3.76 -3.16", "N 2.42 -1.34 -3.05", "N 0.27 -5.19 -1.40", "N 0.20 -2.32 -4.57", "Si -3.11 1.09 -3.04", "Si 1.86 2.43 -1.89", "Si -0.49 0.87 -4.56", "N 2.36 -4.11 -3.12", "Si -0.57 3.90 -1.91", "Si 1.95 -5.21 -1.90", "Si -0.80 -3.73 -4.63", "N -2.20 1.03 -4.58", "Si 3.46 -2.73 -3.04", "N 0.24 2.46 -4.57", "N -1.73 3.79 -3.16"]}, "run_times": ["the ground state of a slab in VASP, in PBEsol and then r²SCAN and then HSE06, with its answer to a field (128 atoms): 1,023 s on 16 vCPUs (AMD EPYC).", "a core hole of a slab in VASP, in PBEsol and then r²SCAN and then HSE06, 3 runs (128 atoms): 592 to 858 s each on 16 vCPUs (AMD EPYC, Intel Xeon)."]}